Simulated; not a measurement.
{"formula": "PtSbSe", "space_group": "P3m1", "property": "orbital make-up of the electronic states", "method": {"name": "r²SCAN, with Löwdin's projections of the states", "program": "our DFT code", "known_error": "In our tests on 61 crystals, our DFT code and VASP agreed within 0.05 eV on a centre and 1 point on a share nine times in ten, but another choice of orbitals often changes a share by 10 to 60% of itself, and typically moves a centre by 0.1 eV, or by 0.3 for an early metal's d and 0.7 for a metal's p."}, "notes": ["Our DFT code projects the states on free atoms' orbitals, made orthogonal by Löwdin's method, and our own script averages over energy, so counts and shares are approximate.", "A shell's centre is the mean energy of the middle 80% of its filled states, over all its element's atoms, and its marks are the means around their 10% and 90% points. Its count includes its share of the bonds, so a formally empty shell has one too.", "Energies are from the Fermi level, and states are counted down to −12 eV, or −17 for Sb 5s, Sb 5p and Se 4p. A shell may have gaps between its marks, so its centre is a mean and needn't be a level. Weight in a distant band can pull a mark far out, and the centre too.", "Densities of states are of both spins, and are converged to about 5%, except beside narrow peaks and in dips. Those at the Fermi level are averaged over about 0.1 eV, so beside a steep edge they take in its tail.", "The rest of the states lies in shells that aren't named, such as most elements' outer s, or in no orbital, as between the atoms. Most metals' empty p shells aren't projected on, so their neighbours' counts and shares take in part of that weight.", "These states are calculated without spin–orbit coupling, which would split Pt 5d, Sb 5p and Se 4p."], "caution": "The crystal's structure or ground state is in some doubt; see the notes after the results.", "values": {"filled_shells": {"Pt 5d": {"electrons_per_atom": 8.8, "centre_eV": -3.44, "lower_mark_eV": -5.3, "upper_mark_eV": -1.6}, "Sb 5s": {"electrons_per_atom": 1.8, "centre_eV": -9.07, "lower_mark_eV": -10.4, "upper_mark_eV": -3.0}, "Sb 5p": {"electrons_per_atom": 2.9, "centre_eV": -3.26, "lower_mark_eV": -6.7, "upper_mark_eV": -0.6}, "Se 4p": {"electrons_per_atom": 4.4, "centre_eV": -3.32, "lower_mark_eV": -5.9, "upper_mark_eV": -0.6}}, "states_at_the_fermi_level_per_eV_per_atom": 0.4, "mean_states_per_eV_per_atom_in_ranges_from_the_fermi_level": {"−1.5 to 0 eV": 0.66, "−0.3 to 0 eV": 0.55, "0 to 0.3 eV": 0.3, "0 to 1.5 eV": 0.24}, "shares_at_the_fermi_level_percent": {"Se 4p": 38, "Sb 5p": 33, "Pt 5d": 17, "Sb 5s": 5, "the rest": 6}, "states_at_the_fermi_level_per_eV_per_atom_of_its_element": {"Pt 5d": 0.21, "Sb 5s": 0.064, "Sb 5p": 0.4, "Se 4p": 0.46}}, "structure": {"cell": {"a": 3.916, "c": 4.981}, "sites": [["Pt", "1a", 0, 0, 0], ["Sb", "1b", "1/3", "2/3", 0.2707], ["Se", "1c", "2/3", "1/3", 0.7356]], "relaxed_in": "r²SCAN", "starting_structure": "a calculated one from the Alexandria database"}, "ground_state": {"method": "r²SCAN", "program": "our DFT code", "energy_above_hull_meV_per_atom": 104, "magnetic_order": "none"}, "notes_on_the_results": {"notes": ["Within 1.5 eV of the Fermi level the density of states, per eV and atom and averaged over about 0.1 eV, is highest (0.80) at −1.45 eV. Within 1.5 eV of the Fermi level it is lowest (0.19) at +1.15 eV.", "The remaining notes are on the crystal's structure and ground state.", "Another structure of this formula, one from the Materials Project in space group P2_13, lies 82 meV per atom below the crystal."]}, "run_times": {"this_property": ["Our DFT code, r²SCAN single point with density of states (3 atoms, 847 k-points, 4,693-point k-mesh for the density of states): 50 s on 4 vCPUs (Intel Xeon)."]}}